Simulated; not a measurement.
{"formula": "RbPuCl6", "space_group": "P-31c", "property": "magnetic ordering temperature, exchange couplings and magnons", "method": {"name": "r²SCAN+U (U = 1 eV on Pu) fit to collinear orders' energies, with a classical Monte Carlo", "program": "The DFT code and UppASD 6.0.2", "known_error": "Our tests had too few crystals with such spins to give its error."}, "notes": ["These values belong to the calculated collinear order, which may well not be the real one, and another order would have others.", "The couplings are from the energies of collinear orders, with the relaxed crystal held. 9 runs were made, in cells of up to 32 atoms. The k-meshes have 8 to 32 points.", "The Curie–Weiss temperature is much rougher than an ordering temperature, and can have the wrong sign where couplings compete.", "With the same couplings, quantum spins S would have mean-field and Curie–Weiss temperatures (S + 1)/S times as large as these classical ones.", "With a U the couplings and magnons may still be too strong. Classical spins order too low, which can hide that in the temperature.", "The remaining notes are on the crystal's structure and ground state.", "r²SCAN+U can choose the wrong magnetic order, or give one to a crystal that really has none."], "caution": "Some of these results are doubtful; see the notes after them.", "values": {"neel_temperature_K": null}, "structure": {"cell": {"a": 6.961, "c": 12.951}, "sites": [["Rb", "2c", "1/3", "2/3", 0.25], ["Pu", "2b", 0, 0, 0], ["Cl", "12i", 0.0732, 0.3258, 0.6119]], "relaxed_in": "r²SCAN+U (U = 1 eV on Pu)", "starting_structure": "a calculated one from the Alexandria database"}, "ground_state": {"method": "r²SCAN+U", "program": "dft", "energy_above_hull_meV_per_atom": 60, "magnetic_order": "antiferromagnetic"}, "notes_on_the_results": {"notes": ["Because of the f moments of Pu, none of the figures below is given as a value.", "They are fitted to E = −Σ J e·e over pairs of unit vectors, so a positive J favours parallel spins. There are 2 couplings, out to 7.0 Å, which take in those of longer bonds. The fit misses the energies by 0.03 meV per spin, where those energies span 1.1 meV per spin. So large a misfit could hide weak couplings that matter, so the results are rough. The spins are Pu 3.0 μB, by the orders' net moments. Spin–orbit coupling is left out, and the functional describes the f moments of Pu badly, so what follows may be far from the truth.", "The chief couplings in meV, each with the first atom's number of such neighbours and how their spins lie: Pu–Pu −0.33 (2 at 6.48 Å, opposed), −0.11 (6 at 6.96 Å, 67% opposed).", "All of one atom's couplings add up to: Pu +0.88 meV. In such a sum each counts as positive where it favours this order. In the model, parallel spins lie 1.1 meV per spin above this order, with the structure held.", "Cooled in UppASD, the model ends in a spiral or canted state, 0.06 meV per spin below this order. That gain is 11.3% of the cooled state's energy. In that state the Pu–Pu pairs at 6.96 Å that are parallel in this order have a mean cosine of −0.50, and the Pu–Pu pairs at 6.96 Å that are opposed in this order have a mean cosine of −0.50.", "In a classical Monte Carlo (UppASD) the cooled state orders at 2.0 K, against 3.8 K in mean field. That state isn't the collinear order that was calculated. The Curie–Weiss temperature is −5.2 K for these classical spins.", "The remaining notes are on the crystal's structure and ground state.", "The ground state's moments on plutonium are the spins alone, without the orbital moments that spin–orbit coupling brings. The real moments on plutonium, and their order, may be quite different, or they may vanish."]}, "run_times": {"this_property": ["r²SCAN+U single point, 7 runs (32 atoms, spin-polarised): from 35 s (8 k-points) to 1.7 min (12 k-points) on 16 vCPUs (Intel Xeon), summing to 8.4 min.", "r²SCAN+U single point, 2 runs (16 atoms, 32 k-points, spin-polarised): 71 s to 2.9 min each on 4 vCPUs.", "UppASD, classical Heisenberg Monte Carlo temperature scan with the model's ground state (4 spins and 16 couplings per cell, supercells of some thousands of spins): 23 s on 16 vCPUs (AMD EPYC).", "Together these used 2.6 vCPU-hours."]}}